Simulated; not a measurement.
{"formula": "CrRhO4", "space_group": "I4_1md", "property": "relaxed structure and formation energy", "method": {"name": "r²SCAN+U (U = 1 eV on Cr)", "program": "dft", "known_error": "On oxides and halides with a U in our tests, it missed measured formation enthalpies by 0.03 eV per atom and volumes by 1% on average. Its competing phases and elements may have used any of our builds. Put on one zero, their energies agreed within 0.13 meV per atom in nine of ten, but about one magnetic run in fifty ended in another state."}, "notes": ["A learned potential took the relaxation's first steps, and DFT finished it. No distortion of lower symmetry was looked for, except any that an order of spins or orbitals brings, so the crystal may be unstable against one.", "The hull is built from a list of measured and predicted phases of these elements, in the same method. Most of those were relaxed by a learned potential and then loosely by DFT, which in a few left the potential's cell as it was.", "The energies of the metals with a U, and of O₂, F₂ and Cl₂, each have a shift that is fitted to measured formation enthalpies.", "The states at the Fermi level are averaged over about 0.1 eV.", "A label such as O1 counts that element's sites, in the structure's order.", "The formation energy is relative to Cr's fitted energy, fcc Rh and O₂'s fitted energy.", "The calculation leaves out spin–orbit coupling, which is strong on Rh, and can change or remove the moments, and with them the order and any gap.", "r²SCAN+U can choose the wrong magnetic order, or give one to a crystal that really has none."], "caution": "Some of these results are doubtful; see the notes after them.", "structure": {"cell": {"a": 6.315, "c": 6.009}, "sites": [["Cr", "4a", 0, 0, 0], ["Rh", "4a", 0, 0, 0.4958], ["O", "8b", 0, 0.1935, 0.7538], ["O", "8b", 0, 0.1976, 0.242]], "relaxed_in": "r²SCAN+U (U = 1 eV on Cr)", "before_relaxation": {"source": "a calculated one from the Alexandria database", "space_group": "I4_1md", "cell": {"a": 6.429, "c": 6.12}, "sites": [["Cr", "4a", 0, 0, 0], ["Rh", "4a", 0, 0, 0.4935], ["O", "8b", 0, 0.194, 0.75], ["O", "8b", 0, 0.1972, 0.2428]]}}, "values": {"formation_energy_eV_per_atom": -1.566, "energy_above_hull_meV_per_atom": 1, "band_gap_eV": 0.0, "states_at_fermi_level_per_eV_per_atom": 0.15, "unenhanced_sommerfeld_coefficient_mJ_per_K2_per_mol_of_atoms": 0.36, "density_g_per_cm3": 6.07, "volume_Å3_per_atom": 9.99, "magnetic_order": "ferrimagnetic", "kind_of_order_is_decided_in_this_method": true, "net_moment_μB_per_formula_unit": 1.0, "dimensions_of_bonding": 3, "is_polar": true, "nearest_neighbours_Å": {"Cr–O": 1.91, "Rh–O": 1.94}, "neighbours": {"Cr": "6 O (2 at 1.91 and 4 at 1.92 Å) [CrO₆ octahedron, angles 79 to 100°]", "Rh": "6 O (2 at 1.94 and 4 at 1.97 Å) [RhO₆ octahedron, angles 76 to 102°]", "O1": "1 Cr at 1.92 Å and 2 Rh at 1.94 and 1.97 Å", "O2": "2 Cr at 1.91 and 1.92 Å and 1 Rh at 1.97 Å"}, "shortest_distances_of_other_pairs_Å": {"Cr–Rh": 2.98, "Cr–Cr": 3.5, "Rh–Rh": 3.5}, "lowest_mixture_of_other_formulas": [{"formula": "CrRh2O6", "space_group": "P4_2/mnm", "share_of_atoms": 0.75, "formation_energy_eV_per_atom": -1.397, "structure_is_by_analogy": true}, {"formula": "CrO2", "space_group": "P4_2/mnm", "share_of_atoms": 0.25, "formation_energy_eV_per_atom": -2.077, "structure_is_from": "the Materials Project"}], "energy_above_that_mixture_meV_per_atom": 1}, "notes_on_the_results": {"notes": ["Through its 6 O, Cr shares edges with 2 Rh, and corners with 4 Cr (Cr–O–Cr 132°) and 4 Rh. Through its 6 O, Rh shares edges with 2 Cr, and corners with 4 Cr and 4 Rh (Rh–O–Rh 127°).", "Another structure of this formula, one from OQMD in space group P2_1/c, lies 1 meV per atom below the crystal, which counts as a tie, and has nearly the same volume.", "Occupations of the d shells' natural orbitals, out of 1 for each spin, with U = 1 eV on Cr: Cr, majority 0.97, 0.87, 0.69, 0.40, 0.36 and minority 0.29, 0.28, 0.15, 0.14, 0.08.", "The electrons with a U may settle in several states, and this is the lowest that a search found in this cell.", "Its electrons could fill whole bands, but these overlap the next by at least 1.04 eV.", "The crystal comes out as a metal with its U, which suits insulators: a U favours moments, and an order of charges or orbitals that would open a gap can be missed."]}, "run_times": {"relaxation_and_ground_state": ["The learned potential PET-OMat, first guess at the structure, which DFT may not use (12 atoms): 9 s on 4 vCPUs (Intel Xeon).", "r²SCAN+U single point, 4 runs (12 atoms, spin-polarised): from 1.9 min (72 k-points) to 3.2 min (6×6×6 k-mesh, light settings) on 4 vCPUs, summing to 10 min.", "r²SCAN+U single point, 4 runs (24 atoms, 108 k-points, spin-polarised, light settings): 44 s to 2.5 min each on 16 vCPUs, summing to 5.3 min.", "r²SCAN+U search for the lowest filling of the orbitals, 2 runs (12 atoms, 3×3×3 k-mesh, spin-polarised, light settings): 5 to 6 s each on 4 vCPUs.", "r²SCAN+U single point, 18 runs (12 atoms): from 7 s (72 k-points, spin-polarised) to 28 s (192 k-points, spin-polarised, light settings) on 4 vCPUs, summing to 4.3 min.", "r²SCAN+U single point, 4 runs (spin-polarised): from 14 s (24 atoms, 108 k-points, light settings) to 45 s (24 atoms, 384 k-points) on 16 vCPUs, summing to 90 s.", "r²SCAN+U relaxation, 2 runs (spin-polarised, 6 steps): 17 s (12 atoms, 7×7×7 k-mesh) and 55 s (24 atoms, 144 k-points) on 16 vCPUs (AMD EPYC).", "r²SCAN+U single point with band energies, 3 runs (12 atoms, 9×9×9 k-mesh, spin-polarised): from 13 s (bands at 11 k-points) to 25 s (bands at 163 k-points) on 16 vCPUs, summing to 52 s.", "Together these used 3.3 vCPU-hours."]}}